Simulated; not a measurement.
{"formula": "RbPrHP3O10", "space_group": "P-1", "property": "effective masses", "method": {"name": "r²SCAN without spin–orbit coupling or phonons, as the bare bands' conductivity masses, averaged over each edge's carriers at 300 K", "program": "Our DFT code and BoltzTraP2 26.3.1"}, "notes": ["A carrier's mass is the harmonic mean over directions.", "The distance to the next band is the least at one k-point, among the states within 0.1 eV of the edge.", "A density-of-states mass gives the effective density of states at 300 K, and can lie under the conductivity mass where a band isn't parabolic.", "Real 4f levels, which are left out, can lie within the gap, and then take the place of a band edge.", "Coordinates of k are in the reciprocal axes of the conventional cell.", "The remaining notes are on the crystal's structure and ground state.", "Pr is calculated as trivalent, with its 4f electrons held in the core, so their moment and levels are left out. Its PAW file is pslibrary's, regenerated with an added f projector that was set by agreement with VASP.", "Pr's filled 4f level can really lie above the anions' bands, and narrow the gap greatly.", "The gap in r²SCAN is usually too narrow, unless a real 4f level lies inside it."], "caution": "Some of these results are doubtful; see the notes after them.", "values": {"electron_mass_mₑ": 0.56, "electron_masses_by_direction_mₑ": {"at 7° from the normal to the ab plane": 0.53, "at 7° from b": 0.54, "at 6° from a": 0.62}, "electron_density_of_states_mass_mₑ": 0.55, "effective_density_of_conduction_states_at_300_K_per_cm3": 1e+19, "conduction_bottom_at": "Γ", "distance_to_the_next_conduction_band_eV": 0.31, "hole_mass_mₑ": 8.3, "hole_masses_by_direction_mₑ": {"at 6° from a": 4.7, "at 13° from the normal to the ab plane": 9.3, "at 6° from the normal to the ac plane": 26}, "hole_density_of_states_mass_mₑ": 6.5, "effective_density_of_valence_states_at_300_K_per_cm3": 4.1e+20, "valence_top_at": "zone-boundary point k = (0, 0, 0.5)", "distance_to_the_next_valence_band_eV": 0.09}, "structure": {"cell": {"a": 7.102, "b": 7.826, "c": 8.687, "alpha": 74.23, "beta": 74.45, "gamma": 82.9}, "sites": [["Rb", "2i", 0.2042, 0.2102, 0.0268], ["Pr", "2i", 0.2281, 0.133, 0.5097], ["H", "2i", 0.3115, 0.6979, 0.0765], ["P", "2i", 0.1478, 0.5436, 0.6388], ["P", "2i", 0.3213, 0.8051, 0.3443], ["P", "2i", 0.3312, 0.7329, 0.8135], ["O", "2i", 0.0374, 0.3441, 0.3339], ["O", "2i", 0.1319, 0.9234, 0.3716], ["O", "2i", 0.1369, 0.3465, 0.676], ["O", "2i", 0.2021, 0.8947, 0.7621], ["O", "2i", 0.27, 0.6037, 0.4515], ["O", "2i", 0.2869, 0.573, 0.7449], ["O", "2i", 0.2596, 0.6453, 1.0022], ["O", "2i", 0.4039, 0.794, 0.1699], ["O", "2i", 0.4576, 0.8662, 0.4257], ["O", "2i", 0.4523, 0.2461, 0.2403]], "relaxed_in": "r²SCAN", "starting_structure": "a calculated one from the Materials Project"}, "ground_state": {"method": "r²SCAN", "program": "our DFT code", "energy_above_hull_meV_per_atom": 0, "magnetic_order_without_4f_moments": "none"}, "notes_on_the_results": {"notes": ["The remaining notes are on the crystal's structure and ground state.", "Learned potentials relaxed some other structures of this formula and put them higher, and DFT didn't calculate them, so one may still be lower."], "on_the_method": {"known_error": "We have no test on bands as narrow as its holes', whose masses depend strongly on the functional, and whose real carriers often hop as small polarons."}}, "run_times": {"this_property": ["Our DFT code, r²SCAN single point with band energies, 5 runs (32 atoms, 24 k-points): from 21 s (bands at 74 k-points) to 46 s (bands at 320 k-points) on 16 vCPUs (AMD EPYC), summing to 2.9 min.", "BoltzTraP2, band interpolation and Boltzmann transport (32 atoms, 9 bands, 526 irreducible k-points): 6 s on 4 vCPUs (AMD EPYC).", "Together these used 46 vCPU-minutes."]}}